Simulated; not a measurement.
{"formula": "Y3ONS2", "space_group": "C2/m", "property": "phonon spectrum", "method": {"name": "harmonic phonons by finite displacements in r²SCAN", "program": "The DFT code for the forces and phonopy 4.13 for the interpolation, with our own scripts for the force constants and sums", "known_error": "In our tests of r²SCAN on insulators without moments, the highest optical frequency at Γ, without any longitudinal shift, was typically 1.3% from the measured one (91 crystals) and the entropy at 298 K 1.2% (62), with nine in ten within about 6 and 4%, but one soft polar mode was 30% too low."}, "notes": ["The force constants are from frozen waves at 6 distinct wavevectors, on a superlattice that is at least 7 Å across.", "The LO–TO splitting is from Born charges and ε∞ found by perturbation theory with r²SCAN.", "The optical frequencies at Γ are without the shift of the longitudinal modes.", "On a superlattice under 10 Å across the displacements may be off by 5% or more, since it has few of the long waves on which they rest.", "The sums over the modes are given whether or not the crystal survives to each temperature, and leave out anharmonicity and thermal expansion.", "An instability between the calculated wavevectors could be missed, as could a weak one to a uniform strain.", "The Debye temperature is that of a Debye spectrum with the same mean frequency, and can lie far from the usual one, which rests on the sound waves.", "The dispersion's lines are in the reciprocal axes of the conventional cell, and run from Γ up to the wave that doubles the primitive cell. A point with * is interpolated, which is least sure for the lowest branches, and can make a real mode imaginary. At ζ = 0 the longitudinal modes have their shift for that direction. On a superlattice under 10 Å across, a low mode with * can be off by half or more, as one was in our test of HfVGe.", "Wavevectors q are in the reciprocal axes of the conventional cell.", "The remaining notes are on the crystal's structure and ground state.", "The gap in r²SCAN is typically 20 to 30% too narrow, by our tests."], "values": {"has_imaginary_modes": false, "highest_frequency_cm-1": 690, "optical_frequencies_at_gamma_cm-1": [85, 92, 107, 112, 113, 117, 123, 147, 153, 160, 161, 177, 181, 194, 223, 226, 226, 231, 233, 238, 246, 247, 249, 262, 263, 286, 296, 354, 378, 383, 400, 436, 443, 445, 452, 490, 545, 626, 627], "highest_longitudinal_frequency_at_gamma_cm-1": 689, "frequencies_at_zone_boundary_cm-1": {"q = (0, 0, 1/2)": [37, 58, 61, 71, 94, 105, 107, 119, 121, 122, 139, 146, 150, 153, 164, 182, 200, 223, 224, 230, 234, 236, 238, 241, 254, 260, 268, 271, 285, 332, 354, 373, 383, 401, 440, 443, 445, 471, 545, 547, 626, 633], "q = (1, 0, 1/2)": [68, 77, 82, 84, 89, 91, 117, 119, 122, 128, 144, 151, 151, 158, 163, 180, 193, 221, 223, 225, 230, 234, 238, 240, 252, 256, 267, 270, 288, 334, 355, 374, 386, 408, 434, 442, 443, 471, 532, 536, 630, 681], "q = (1, 0, 0)": [70, 72, 72, 77, 100, 113, 114, 114, 121, 126, 136, 150, 155, 160, 166, 171, 200, 220, 221, 227, 230, 234, 236, 239, 246, 255, 261, 287, 299, 324, 355, 380, 386, 407, 430, 442, 443, 455, 538, 540, 644, 676], "q = (1/2, 1/2, 0)": [104, 107, 114, 120, 130, 131, 140, 145, 148, 154, 161, 163, 169, 170, 197, 206, 226, 229, 238, 241, 246, 253, 254, 258, 261, 261, 268, 274, 280, 280, 348, 366, 385, 396, 406, 436, 448, 467, 535, 547, 613, 621], "q = (1/2, 1/2, 1/2)": [106, 107, 118, 122, 128, 134, 140, 143, 153, 154, 160, 166, 167, 172, 192, 192, 226, 228, 239, 240, 247, 251, 255, 258, 262, 263, 268, 274, 278, 284, 348, 369, 383, 395, 407, 438, 447, 466, 535, 547, 614, 620]}, "dispersion_cm-1": {"(ζ, 0, 0)": {"ζ = 0": [0, 0, 0, 85, 92, 107, 113, 117, 121, 123, 148, 153, 160, 161, 177, 181, 195, 223, 226, 230, 231, 233, 238, 245, 247, 249, 263, 286, 296, 320, 354, 380, 383, 400, 436, 443, 445, 463, 529, 545, 627, 683], "ζ = 1/2*": [34, 40, 65, 93, 95, 99, 114, 116, 117, 128, 148, 151, 154, 160, 168, 182, 198, 222, 224, 226, 230, 232, 239, 243, 247, 252, 262, 286, 298, 322, 355, 379, 385, 403, 433, 442, 444, 459, 531, 545, 635, 680], "ζ = 1": [70, 72, 72, 77, 100, 113, 114, 114, 121, 126, 136, 150, 155, 160, 166, 171, 200, 220, 221, 227, 230, 234, 236, 239, 246, 255, 261, 287, 299, 324, 355, 380, 386, 407, 430, 442, 443, 455, 538, 540, 644, 676]}, "(0, ζ, 0)": {"ζ = 0": [0, 0, 0, 85, 92, 107, 112, 113, 119, 123, 147, 153, 160, 161, 177, 181, 194, 226, 226, 227, 233, 238, 245, 247, 249, 262, 263, 270, 286, 296, 354, 378, 400, 436, 441, 445, 452, 490, 518, 545, 627, 627], "ζ = 1/2*": [105, 107, 115, 120, 128, 132, 140, 142, 152, 153, 159, 165, 166, 171, 197, 206, 226, 230, 238, 244, 246, 254, 254, 255, 260, 261, 270, 274, 279, 280, 348, 366, 385, 396, 406, 436, 448, 467, 535, 547, 613, 621], "ζ = 1": [70, 72, 72, 77, 100, 113, 114, 114, 121, 126, 136, 150, 155, 160, 166, 171, 200, 220, 221, 227, 230, 234, 236, 239, 246, 255, 261, 287, 299, 324, 355, 380, 386, 407, 430, 442, 443, 455, 538, 540, 644, 676]}, "(0, 0, ζ)": {"ζ = 0": [0, 0, 0, 85, 92, 107, 113, 114, 117, 123, 148, 153, 160, 161, 181, 182, 197, 223, 226, 227, 231, 233, 238, 245, 249, 249, 263, 279, 286, 335, 354, 379, 383, 400, 436, 443, 445, 472, 545, 546, 627, 633], "ζ = 1/4*": [25, 31, 53, 80, 82, 107, 109, 114, 119, 132, 145, 151, 154, 161, 162, 185, 197, 223, 225, 228, 232, 236, 237, 243, 250, 258, 266, 273, 286, 333, 354, 376, 383, 400, 438, 443, 445, 471, 545, 546, 627, 633], "ζ = 1/2": [37, 58, 61, 71, 94, 105, 107, 119, 121, 122, 139, 146, 150, 153, 164, 182, 200, 223, 224, 230, 234, 236, 238, 241, 254, 260, 268, 271, 285, 332, 354, 373, 383, 401, 440, 443, 445, 471, 545, 547, 626, 633]}}, "density_of_states": {"bin_width_cm-1": 40, "percent_of_modes": [0, 2, 11, 15, 10, 12, 18, 3, 2, 6, 5, 5, 1, 4, 0, 4, 1, 0]}, "mean_frequency_cm-1": 269, "mean_frequency_by_element_cm-1": {"Y": 177, "O": 412, "N": 484, "S": 228}, "debye_temperature_of_the_mean_frequency_K": 516, "widest_gap_cm-1": 60, "branch_groups": [{"branches": 40, "range_cm-1": [0, 552], "kinetic_energy_percent": {"Y": 45, "S": 30, "O": 15, "N": 11}}, {"branches": 2, "range_cm-1": [612, 690], "kinetic_energy_percent": {"N": 86}}], "zero_point_energy_meV_per_atom": 50.0, "vibrational_free_energy_meV_per_atom": {"50 K": 50, "100 K": 48, "200 K": 36, "298 K": 15, "600 K": -88, "1000 K": -282}, "vibrational_entropy_J_per_K_mol_atoms": {"50 K": 1.5, "100 K": 6.2, "200 K": 16.3, "298 K": 24.2, "600 K": 40.2, "1000 K": 52.6}, "isochoric_heat_capacity_J_per_K_mol_atoms": {"50 K": 3.7, "100 K": 10.6, "200 K": 18.2, "298 K": 21.2, "600 K": 23.9, "1000 K": 24.5}, "isochoric_specific_heat_at_298_K_J_per_g_K": 0.412, "mean_on_site_force_constant_N_per_m": {"Y": 198, "O": 169, "N": 207, "S": 107}, "rms_displacement_along_one_axis_at_298_K_Å": {"Y": 0.07, "O": 0.076, "N": 0.077, "S": 0.085}, "rms_displacement_along_one_axis_at_0_K_Å": {"Y": 0.036, "O": 0.054, "N": 0.054, "S": 0.051}, "rms_displacement_by_axis_at_298_K_Å": {"Y": {"a": 0.072, "b": 0.067, "c": 0.072}, "O": {"a": 0.075, "b": 0.075, "c": 0.078}, "N": {"a": 0.072, "b": 0.074, "c": 0.082}, "S": {"a": 0.097, "b": 0.077, "c": 0.084}}}, "structure": {"cell": {"a": 15.134, "b": 3.825, "c": 9.522, "beta": 99.54}, "sites": [["Y", "4i", 0.0524, 0, 0.2625], ["Y", "4i", 0.1967, 0, 0.672], ["Y", "4i", 0.3895, 0, 0.0555], ["O", "4i", 0.4599, 0, 0.8613], ["N", "4i", 0.0951, 0, 0.8055], ["S", "4i", 0.2152, 0, 0.1519], ["S", "4i", 0.3648, 0, 0.5302]], "relaxed_in": "r²SCAN", "starting_structure": "a calculated one, made by putting other elements into a structure from the Materials Project or the Crystallography Open Database and relaxing it with the learned potential PET-OMat"}, "ground_state": {"method": "r²SCAN", "program": "dft", "energy_above_hull_meV_per_atom": 7, "magnetic_order": "none"}, "notes_on_the_results": {"notes": ["The zone's boundary is listed only where a wave doubles the cell. The softest mode there has 80% of its kinetic energy on Y and 11% on S, and moves the atoms mostly along a."]}, "run_times": {"this_property": ["r²SCAN single point, 31 runs (14 atoms, 80 k-points): 23 to 35 s each on 4 vCPUs (AMD EPYC), summing to 16 min.", "r²SCAN single point, 87 runs (28 atoms, 40 k-points): 13 to 25 s each on 16 vCPUs, summing to 27 min.", "r²SCAN DFPT permittivity and Born charges with their ground state (14 atoms, 60 k-points, further k-points of its own for the field's response): 26 s on 16 vCPUs (Intel Xeon).", "phonopy, phonon spectrum and thermal properties from given force constants (14 atoms): 18 s on 4 vCPUs (Intel Xeon).", "phonopy, phonon density of states from given force constants (14 atoms): 7 s on 4 vCPUs (Intel Xeon).", "phonopy, phonon dispersion from given force constants (14 atoms): 2 s on 4 vCPUs (Intel Xeon).", "Together these used 8.5 vCPU-hours."]}}